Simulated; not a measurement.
{"material": "amorphous In₅₈Zn₂₅Si₁₇ oxide", "family": "amorphous oxide semiconductors", "design": {"base": "In", "second": "Zn", "second_percent": 25, "third": "Si", "third_percent": 17, "fourth": null, "fourth_percent": 0}, "nominal_atomic_percent": {"In": 23.58, "O": 59.35, "Si": 6.91, "Zn": 10.16}, "method": "The learned potential PET-MAD-S 1.6 cooled 6 melts of about 102 atoms (starting temperature 3200 to 3600 K) at 73 to 210 K/ps, with its pressure corrected to DFT's, to 45% of their starting temperature, and then to 300 K in a few ps. r²SCAN+rVV10 then relaxed each glass's atoms and volume at 0 K. Springs kept the hot anions from pairing. So fast a quench leaves more disorder than a real glass has, and the composition may really crystallise or unmix. VASP then calculated the cells in r²SCAN+rVV10 at one k-point, without spin. A cell counts as relaxed if no force is over 0.15 eV/Å. A learned potential proposes how the ions follow a strain or a field, and directions in which it slides are pinned. That can leave one cell's modulus a fifth too high. The moduli are Voigt's averages, an upper bound. Neighbours are counted within 1.32 times the cation's usual distance to its three nearest anions, and their means are over the cations. The mean bond length averages each kind of bond's median. The formation energy is from the elements' crystals and molecules, whose runs had their own cutoff and k-meshes, with no correction. The electrons' responses are plain r²SCAN's. ε∞ is from our DFT code, by perturbation theory on a 3×3×3 mesh, with the cells as VASP had relaxed them. The ions' part of κ is VASP's, with Born charges from a finite field at one k-point. The spectrum is VASP's, of independent electrons on a 3×3×3 mesh, with the empty bands raised by HSE06's shift. Tauc's line is fitted where α is 30,000 to 200,000 per cm, and no gap is given where it ends well below the cells' lowest transitions. The index is at 633 nm, from our DFT code's ε∞, with that spectrum's dispersion.", "check_against_measurements": {"summary": "Against measurements on dense films and bulk glasses of oxides and oxynitrides, this method's mean error, and its root-mean-square error in a change, were: density 1% low and 5% (45 cases); Young's modulus 18% low and 21% (29 cases); index 1% high and 3% (34 cases); dielectric constant κ 3% low and 37% (76 cases); Tauc gap 13% low and 23% (31 cases, and 1 with no value). Over amorphous materials of all sorts, they were 1% high and 2% for 50 bond lengths, and 1% high and 13% for 53 coordination numbers. No formation energy or thermal conductivity was compared. Those cases had ε∞ from VASP's finite field at one k-point, so the index and κ with our DFT code's ε∞ haven't been compared with measurements.", "properties": {"density": {"bar": "met", "least_change_taken_as_resolved": "12%"}, "Young's modulus": {"bar": "missed, with an error in a change of 21% (23% among films), against a bar of 11% and 64% for predicting no change", "least_change_taken_as_resolved": "26%"}, "refractive index": {"bar": "missed, with an error in a change of 4.1% among films, against a bar of 3.5% and 19% for predicting no change", "least_change_taken_as_resolved": "7%"}, "dielectric constant κ": {"bar": "missed, with an error in a change of 37% (45% among films), against a bar of 15% and 90% for predicting no change", "least_change_taken_as_resolved": "57%"}, "mean bond length": {"bar": "missed, with an error in a change of 2.7% among films, against a bar of 2% and 22% for predicting no change", "least_change_taken_as_resolved": "4%"}, "mean coordination number": {"bar": "missed, with an error in a change of 13% (15% among films), against a bar of 10% and 69% for predicting no change", "least_change_taken_as_resolved": "17%"}}}, "density_g_per_cm3": {"mean": 5.87, "standard_error": 0.037, "cells": 6}, "youngs_modulus_gpa": {"mean": 96.619, "standard_error": 2.324, "cells": 6}, "refractive_index": {"mean": 2.013, "standard_error": 0.004, "cells": 4}, "static_dielectric_constant": {"mean": 13.494, "standard_error": 0.545, "cells": 4}, "mean_coordination": {"mean": 4.992, "standard_error": 0.038, "cells": 6}, "mean_bond_length_angstrom": {"mean": 2.046, "standard_error": 0.003, "cells": 6}, "formation_energy_ev_per_atom": {"mean": -1.987, "standard_error": 0.003, "cells": 6}, "reuss_lower_bound_on_youngs_modulus_gpa": 83.797, "neighbours": {"In": {"O": {"number": 5.535, "median_distance_angstrom": 2.151}}, "O": {"In": {"number": 2.202, "median_distance_angstrom": 2.151}, "Si": {"number": 0.464, "median_distance_angstrom": 1.634}, "Zn": {"number": 0.754, "median_distance_angstrom": 1.996}}, "Si": {"O": {"number": 4.0, "median_distance_angstrom": 1.634}}, "Zn": {"O": {"number": 4.403, "median_distance_angstrom": 1.996}}}, "notes_on_the_results": {"remarks": ["1 of the 6 melts showed Bragg peaks at first, and ended amorphous only when cooled again, faster.", "HSE06's highest filled and lowest empty levels at Γ, which may be a defect's, lie 2.45, 2.67, 2.76, 2.52 eV apart in the cells. It puts the six levels on each side of the gap 1.18 eV further apart, on average, than r²SCAN does.", "No Tauc gap is given, since the fitted line ends below the cells' lowest transitions.", "The cells' own indices are 2.007, 2.004, 2.021, 2.020, and those cells' mean density is 5.831 g/cm³."]}, "run_times": ["r²SCAN response to a field in our DFT code, 4 runs (101 to 103 atoms): 25 to 34 s each on one H100."]}